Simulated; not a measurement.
{"material": "amorphous Ba₀.₈Nb₀.₂O₁.₃ on Si", "family": "amorphous insulators on silicon, germanium and other cubic channels", "design": {"channel": "Si", "host": "Ba", "guest": "Nb", "share": 0.2, "nitrogen": 0}, "what": "one cell of amorphous Ba₀.₈Nb₀.₂O₁.₃", "formula": "Ba32Nb8O52", "method": "Quenched from the melt with the learned potential PET-MAD, which also gave the vibrations, and relaxed with its cell in r²SCAN (our DFT code). The gap with vibrations is from one snapshot, so its difference from the gap at rest is noisy. A gap is at Γ. It passes over one filled level for every 20 anions, and up to as many empty ones that are spread over fewer than ten atoms. Our DFT code is version 0.2.0, and VASP is version 6.6.1, in our patched build r10. PET-MAD gives forces in two ways, as the gradient of its energy and by a quicker direct prediction, which needn't agree with it. This cell was quenched with the gradient, and the glasses in the method's own check against measurements with the direct forces. The optical permittivity is from r²SCAN in VASP.", "check_against_measurements": {"summary": "This method failed its check, against internal photoemission from one group on 12 channels and photoemission from seven groups on silicon. Between channels, a change in the insulator's conduction edge over the channel's valence edge was 0.68 eV off (root mean square), where 0.5 was allowed and predicting no change gives 0.70. A change of insulator was 0.69 eV off for electrons, against 0.64, and 0.87 for holes, against 0.92. Without silica, both were about twice as far off as predicting no change. Against internal photoemission, the conduction edges of insulators other than silica lay 0.5 eV too low on silicon, on average, and 0.5 eV too high on germanium. Barriers for holes were 0.7 eV too high on average, and Al₂O₃'s and HfO₂'s on silicon 0.9 to 2.3 eV too high. Nine of the alloy channels weren't compared, SiGe among them. The channel's gap, which the barrier for electrons subtracts, is unchecked, as are the density, the permittivity and the bonds.", "properties": {}}, "caveats": ["By our own rule, a cell is partly crystallised if its cations' strongest Bragg peak is over half a perfect crystal's. Glassy ones have 0.15 to 0.4 of it, and some lie between.", "The hybrid's gaps of these glasses can miss those of real films by about 2 eV either way. Silica's is 9.9 eV against a measured 8.9 (Afanas'ev and Stesmans, 2000)."], "quench_ps": 14.1, "partly_crystallised": false, "density_g_cm3": 4.721, "optical_permittivity_zz": 3.237, "gap_ev": {"r2scan": 2.823, "hse06": 3.682, "dielectric_dependent_pbe0": 4.878, "dielectric_dependent_pbe0_with_vibrations": 4.538}, "cations": {"Ba": {"anions_around": 5.406, "median_bond_angstrom": 2.723}, "Nb": {"anions_around": 4.0, "median_bond_angstrom": 1.855}}, "largest_force_left_ev_angstrom": 0.035, "structure_from_learned_potential": {"lattice_angstrom": [[12.829, 0.0, 0.0], [0.0, 12.829, 0.0], [0.0, 0.0, 12.829]], "sites_fractional": [["Ba", 0.2189, 0.3759, 0.6939], ["Ba", 0.1652, 0.978, 0.7935], ["O", 0.1186, 0.2035, 0.8066], ["O", 0.9345, 0.9324, 0.794], ["Ba", 0.5691, 0.6298, 0.1179], ["O", 0.426, 0.3311, 0.2835], ["Ba", 0.5852, 0.0188, 0.929], ["O", 0.3912, 0.3919, 0.6128], ["Ba", 0.2374, 0.0264, 0.4891], ["Ba", 0.2862, 0.7083, 0.6003], ["O", 0.1709, 0.5751, 0.6948], ["O", 0.4297, 0.0282, 0.5198], ["Ba", 0.7891, 0.7797, 0.928], ["Nb", 0.9958, 0.2803, 0.8226], ["O", 0.5223, 0.4436, 0.0448], ["O", 0.8753, 0.2105, 0.3833], ["O", 0.9371, 0.1379, 0.1506], ["Ba", 0.3513, 0.8936, 0.0512], ["O", 0.7601, 0.954, 0.997], ["O", 0.1467, 0.7271, 0.4544], ["Nb", 0.086, 0.7936, 0.0747], ["O", 0.846, 0.8856, 0.5715], ["O", 0.3098, 0.2046, 0.0815], ["O", 0.6038, 0.0347, 0.3172], ["O", 0.3193, 0.4131, 0.8634], ["O", 0.2624, 0.9004, 0.6544], ["O", 0.8324, 0.1026, 0.6509], ["O", 0.0579, 0.0704, 0.3518], ["Nb", 0.9095, 0.981, 0.6593], ["O", 0.6343, 0.6214, 0.8736], ["Ba", 0.9987, 0.8559, 0.414], ["Ba", 0.2333, 0.6818, 0.2928], ["Ba", 0.474, 0.2131, 0.5758], ["Ba", 0.2384, 0.5865, 0.8765], ["Ba", 0.3044, 0.3807, 0.4304], ["Ba", 0.4674, 0.1314, 0.1994], ["O", 0.5533, 0.2126, 0.0078], ["O", 0.7247, 0.3606, 0.9384], ["O", 0.6885, 0.3947, 0.7083], ["Ba", 0.7445, 0.7082, 0.5334], ["O", 0.0475, 0.4118, 0.4382], ["Ba", 0.3273, 0.3861, 0.1195], ["Ba", 0.7099, 0.2177, 0.7739], ["O", 0.7319, 0.7214, 0.1099], ["O", 0.363, 0.5847, 0.4357], ["O", 0.0043, 0.3953, 0.9081], ["O", 0.9736, 0.7374, 0.0059], ["O", 0.2246, 0.222, 0.5318], ["O", 0.5839, 0.8369, 0.8177], ["Ba", 0.6068, 0.3619, 0.3332], ["Ba", 0.7906, 0.3888, 0.5472], ["O", 0.038, 0.0117, 0.6003], ["O", 0.517, 0.7468, 0.5005], ["O", 0.1859, 0.484, 0.2625], ["O", 0.3443, 0.9965, 0.8797], ["O", 0.6108, 0.5567, 0.3991], ["O", 0.2063, 0.7166, 0.0561], ["Nb", 0.5227, 0.7116, 0.8553], ["O", 0.4539, 0.7219, 0.9814], ["Ba", 0.175, 0.0978, 0.1695], ["Nb", 0.4924, 0.6413, 0.4071], ["O", 0.4665, 0.7073, 0.2798], ["Ba", 0.4633, 0.9171, 0.3629], ["Ba", 0.8831, 0.6549, 0.2174], ["Nb", 0.9318, 0.1115, 0.2949], ["O", 0.5238, 0.9629, 0.0981], ["Nb", 0.6202, 0.3376, 0.0348], ["O", 0.0558, 0.7821, 0.2161], ["O", 0.9509, 0.4635, 0.2185], ["O", 0.6989, 0.3319, 0.1559], ["Ba", 0.715, 0.081, 0.4623], ["O", 0.3139, 0.9914, 0.2525], ["Ba", 0.8082, 0.5059, 0.8062], ["O", 0.5229, 0.1503, 0.7578], ["Ba", 0.4449, 0.951, 0.6993], ["O", 0.841, 0.5736, 0.6296], ["O", 0.0849, 0.279, 0.2438], ["O", 0.8513, 0.9947, 0.3152], ["O", 0.8822, 0.6996, 0.4028], ["Ba", 0.6973, 0.9177, 0.1828], ["Ba", 0.8934, 0.3244, 0.0787], ["Ba", 0.9313, 0.0277, 0.9772], ["Ba", 0.0328, 0.215, 0.5313], ["O", 0.4254, 0.6554, 0.764], ["Ba", 0.3588, 0.1987, 0.8914], ["O", 0.9464, 0.3269, 0.6931], ["O", 0.1141, 0.9309, 0.0323], ["O", 0.8952, 0.2026, 0.8921], ["Nb", 0.0636, 0.4103, 0.2928], ["Ba", 0.4974, 0.4521, 0.7583], ["O", 0.649, 0.2617, 0.4915], ["Ba", 0.0242, 0.5893, 0.5503]]}, "structure_after_r2scan": {"lattice_angstrom": [[12.875, 0.266, 0.058], [0.266, 13.3, 0.191], [0.058, 0.191, 12.27]], "sites_fractional": [["Ba", 0.1893, 0.4032, 0.7748], ["Ba", 0.1609, 0.9789, 0.7857], ["O", 0.0524, 0.1748, 0.7913], ["O", 0.9422, 0.9138, 0.7946], ["Ba", 0.6028, 0.6129, 0.1145], ["O", 0.4115, 0.3043, 0.3358], ["Ba", 0.6169, 0.0285, 0.9124], ["O", 0.3589, 0.3464, 0.6765], ["Ba", 0.2344, 0.0143, 0.4715], ["Ba", 0.2879, 0.7053, 0.5998], ["O", 0.18, 0.5801, 0.7111], ["O", 0.4245, 0.0118, 0.5094], ["Ba", 0.8114, 0.7809, 0.9206], ["Nb", 0.9457, 0.2706, 0.8081], ["O", 0.5205, 0.4244, 0.1122], ["O", 0.8775, 0.1998, 0.3698], ["O", 0.9525, 0.1388, 0.1374], ["Ba", 0.3688, 0.9083, 0.0491], ["O", 0.7787, 0.9473, 0.9909], ["O", 0.1511, 0.7168, 0.4534], ["Nb", 0.0967, 0.8153, 0.0771], ["O", 0.8356, 0.8928, 0.5702], ["O", 0.3324, 0.2043, 0.0696], ["O", 0.6087, 0.0148, 0.3284], ["O", 0.3056, 0.4591, 0.9188], ["O", 0.2593, 0.8872, 0.6508], ["O", 0.8291, 0.0925, 0.6758], ["O", 0.066, 0.0669, 0.3409], ["Nb", 0.9068, 0.9744, 0.6611], ["O", 0.6502, 0.6313, 0.8888], ["Ba", 0.0061, 0.8546, 0.4185], ["Ba", 0.2447, 0.6764, 0.2858], ["Ba", 0.4449, 0.1922, 0.5534], ["Ba", 0.2664, 0.6372, 0.893], ["Ba", 0.2829, 0.3772, 0.4702], ["Ba", 0.4725, 0.1267, 0.2095], ["O", 0.5589, 0.2923, 0.9102], ["O", 0.7262, 0.4279, 0.012], ["O", 0.6666, 0.4248, 0.7032], ["Ba", 0.7494, 0.7217, 0.5342], ["O", 0.0631, 0.4018, 0.4398], ["Ba", 0.3177, 0.3812, 0.1214], ["Ba", 0.6777, 0.2326, 0.7246], ["O", 0.7499, 0.7246, 0.1164], ["O", 0.3799, 0.5689, 0.4497], ["O", 0.9877, 0.3747, 0.8919], ["O", 0.9975, 0.7463, 0.0077], ["O", 0.2218, 0.1965, 0.524], ["O", 0.5961, 0.8419, 0.8212], ["Ba", 0.5885, 0.3449, 0.3272], ["Ba", 0.7644, 0.4228, 0.5314], ["O", 0.0297, 0.0042, 0.5895], ["O", 0.5331, 0.7281, 0.4939], ["O", 0.1751, 0.5002, 0.2539], ["O", 0.337, 0.006, 0.8686], ["O", 0.6188, 0.5356, 0.3882], ["O", 0.2249, 0.7479, 0.0666], ["Nb", 0.5391, 0.7197, 0.8592], ["O", 0.4667, 0.7261, 0.9888], ["Ba", 0.1846, 0.1091, 0.1543], ["Nb", 0.5032, 0.6245, 0.4046], ["O", 0.4694, 0.6885, 0.2725], ["Ba", 0.4716, 0.8994, 0.3625], ["Ba", 0.9083, 0.66, 0.213], ["Nb", 0.9369, 0.1007, 0.2848], ["O", 0.5382, 0.9833, 0.0839], ["Nb", 0.6155, 0.3444, 0.0354], ["O", 0.064, 0.7986, 0.2228], ["O", 0.9422, 0.4624, 0.2281], ["O", 0.6613, 0.2487, 0.1366], ["Ba", 0.7204, 0.08, 0.4631], ["O", 0.3237, 0.9924, 0.2454], ["Ba", 0.7967, 0.5032, 0.811], ["O", 0.5237, 0.1173, 0.7353], ["Ba", 0.4425, 0.9401, 0.6983], ["O", 0.8416, 0.5811, 0.6302], ["O", 0.1027, 0.299, 0.2166], ["O", 0.8596, 0.9883, 0.3062], ["O", 0.8973, 0.7009, 0.4094], ["Ba", 0.7074, 0.9135, 0.1814], ["Ba", 0.8916, 0.3239, 0.0886], ["Ba", 0.9297, 0.0428, 0.9576], ["Ba", 0.032, 0.2087, 0.5324], ["O", 0.4426, 0.6693, 0.7648], ["Ba", 0.378, 0.1923, 0.864], ["O", 0.9017, 0.3256, 0.6746], ["O", 0.1109, 0.9483, 0.0258], ["O", 0.8382, 0.2206, 0.8931], ["Nb", 0.0679, 0.4147, 0.287], ["Ba", 0.4783, 0.4551, 0.7668], ["O", 0.643, 0.2567, 0.5072], ["Ba", 0.0249, 0.5878, 0.5473]]}, "run_times": ["r²SCAN and HSE06 on the channel's crystal in our DFT code (8 atoms): 26 s on 16 vCPUs (Intel Xeon).", "melt and quench of the insulator on the channel with PET-MAD, 10 runs (196 atoms): 357 to 986 s each on 16 vCPUs (AMD EPYC, Intel Xeon).", "r²SCAN relaxation of the stack in our DFT code, 10 runs (196 atoms): 131 to 305 s each on 16 vCPUs (Intel Xeon).", "melt, quench and vibrations of the glass with PET-MAD, on its energy's gradient, 6 runs (92 atoms): 3,452 to 3,531 s each on 4 vCPUs (AMD EPYC).", "r²SCAN relaxation of the glass in our DFT code, 6 runs (92 atoms): 336 to 816 s each on 16 vCPUs (AMD EPYC).", "levels of the glass in our DFT code, once with HSE06 and twice with dielectric-dependent PBE0, 6 runs (92 atoms): 296 to 708 s each on 16 vCPUs (AMD EPYC, Intel Xeon)."]}